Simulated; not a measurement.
{"formula": "CaSiO3", "space_group": "P-1", "property": "Seebeck coefficient against doping and temperature", "of": {"carriers": "electrons"}, "method": {"name": "Boltzmann equation at a constant relaxation time, on HSE06's bands with spin–orbit coupling, as our own script fitted them to its levels and r²SCAN's", "program": "The DFT code and BoltzTraP2 26.3.1"}, "notes": ["BoltzTraP2 interpolated the bands from 183 k-points that symmetry leaves distinct, and misses further points near the edges by about 2 meV.", "Each mass is that of one parabolic band with as many electrons and the same conductivity or Seebeck coefficient.", "The values without an axis are for grains of all orientations side by side. In so low a symmetry the axes are the conductivity's principal ones, which are found anew at each doping and temperature.", "While one sign of carrier conducts, the coefficient depends on how the relaxation time changes with energy, and not on its length. The second set of values has scattering in proportion to the density of states, which in doped crystals missed measurements by more, nearly always falling short, and sometimes had the wrong sign.", "The highest power factor is sought among the dopings of 10¹⁷ to 10²¹ per cm³ that give the coefficient the carriers' own sign, and leave the Fermi level within 0.5 eV of the gap.", "Doping only moves the Fermi level in the static crystal's bands, which is crude at 10²¹ per cm³. Phonon drag and polarons are left out, and whether the crystal can be so doped or so heated isn't calculated.", "The remaining notes are on the crystal's structure and ground state.", "The gap in r²SCAN is typically 20 to 30% too narrow, by our tests."], "caution": "Some of these results are doubtful; see the notes after them.", "structure": {"cell": {"a": 7.075, "b": 7.32, "c": 7.925, "alpha": 103.42, "beta": 95.33, "gamma": 90.05}, "sites": [["Ca", "2i", 0.0289, 0.2509, 0.0054], ["Ca", "2i", 0.2602, 0.9235, 0.6996], ["Ca", "2i", 0.2633, 0.4293, 0.7039], ["Si", "2i", 0.2302, 0.5462, 0.3152], ["Si", "2i", 0.2308, 0.1119, 0.3149], ["Si", "2i", 0.4434, 0.7763, 0.103], ["O", "2i", 0.0346, 0.5634, 0.1983], ["O", "2i", 0.0357, 0.036, 0.1963], ["O", "2i", 0.2348, 0.1266, 0.5183], ["O", "2i", 0.2358, 0.6328, 0.5199], ["O", "2i", 0.2724, 0.3208, 0.2801], ["O", "2i", 0.2998, 0.731, 0.9288], ["O", "2i", 0.3298, 0.2267, 0.9021], ["O", "2i", 0.4063, 0.6293, 0.2296], ["O", "2i", 0.4075, 0.9877, 0.2273]], "relaxed_in": "r²SCAN", "starting_structure": "a measured one from the Crystallography Open Database"}, "values": {"net_doping_per_cm3": [1e+18, 1e+19, 1e+20, 1e+21], "seebeck_coefficient_microvolt_per_K": {"300 K": [-401, -211, -67, null], "600 K": [-492, -296, -122, null], "900 K": [-545, -348, -165, null]}, "seebeck_coefficient_with_scattering_by_density_of_states_microvolt_per_K": {"300 K": [-352, -168, -43, null], "600 K": [-443, -249, -86, null], "900 K": [-495, -299, -122, null]}, "seebeck_coefficient_by_axis_microvolt_per_K": {"best conducting": {"300 K": [-402, -211, -67, null], "600 K": [-492, -296, -123, null], "900 K": [-545, -348, -165, null]}, "second": {"300 K": [-402, -211, -67, null], "600 K": [-492, -296, -123, null], "900 K": [-546, -349, -166, null]}, "third": {"300 K": [-401, -211, -67, null], "600 K": [-491, -296, -122, null], "900 K": [-544, -347, -163, null]}}, "conductivity_over_relaxation_time_1e18_per_ohm_m_s": {"300 K": [0.057, 0.56, 5.4, null], "600 K": [0.055, 0.55, 5.3, null], "900 K": [0.054, 0.54, 5.2, null]}, "conductivity_over_relaxation_time_by_axis_1e18_per_ohm_m_s": {"best conducting": {"300 K": [0.058, 0.58, 5.6, null], "600 K": [0.056, 0.56, 5.5, null], "900 K": [0.055, 0.55, 5.4, null]}, "second": {"300 K": [0.057, 0.57, 5.5, null], "600 K": [0.056, 0.56, 5.4, null], "900 K": [0.055, 0.55, 5.3, null]}, "third": {"300 K": [0.055, 0.55, 5.2, null], "600 K": [0.053, 0.53, 5.1, null], "900 K": [0.052, 0.52, 5.0, null]}}, "fermi_level_above_the_conduction_band_bottom_eV": {"300 K": [-0.05, 0.01, 0.15, null], "600 K": [-0.17, -0.04, 0.14, null], "900 K": [-0.3, -0.11, 0.11, null]}, "conductivity_mass_in_electron_masses": {"300 K": [0.5, 0.5, 0.52, null], "600 K": [0.51, 0.51, 0.53, null], "900 K": [0.52, 0.52, 0.54, null]}, "seebeck_mass_in_electron_masses": {"300 K": [0.49, 0.49, 0.5, null], "600 K": [0.49, 0.49, 0.5, null], "900 K": [0.5, 0.5, 0.5, null]}, "highest_power_factor_over_relaxation_time_1e10_W_per_m_K2_s": {"300 K": 2.9, "600 K": 8.1, "900 K": 15}, "doping_at_that_power_factor_per_cm3": {"300 K": 3e+19, "600 K": 9e+19, "900 K": 2e+20}, "seebeck_coefficient_at_that_power_factor_microvolt_per_K": {"300 K": -131, "600 K": -132, "900 K": -134}, "gap_of_these_bands_eV": 6.66}, "ground_state": {"method": "r²SCAN", "program": "dft", "energy_above_hull_meV_per_atom": 0, "magnetic_order": "none"}, "notes_on_the_results": {"notes": ["The bands are r²SCAN's, corrected by a fit to HSE06's own levels at 37 k-points. Near the edges the fit misses a point that is left out of it by about 2 meV, on average.", "The bands have a gap of 6.66 eV, against a gap of 5.57 eV in r²SCAN with spin–orbit coupling.", "Within 0.3 eV of their bottom, the conduction bands have minima at Γ (one valley).", "A null Seebeck coefficient at one doping is where the Fermi level would lie over 0.5 eV beyond the gap, which wasn't calculated."], "on_the_method": {"known_error": "In our only tests with gaps over 1 eV in r²SCAN, on three oxides and TiCoSb, whose gaps reach 2.2 eV, it fell short of all 14 measured coefficients, typically by a third."}}, "run_times": {"this_property": ["r²SCAN+SOC single point with band energies, 6 runs (30 atoms, 24 k-points): from 20 s (bands at 7 k-points) to 67 s (bands at 50 k-points) on 16 vCPUs (AMD EPYC), summing to 5.1 min.", "Gaussian-process model of a hybrid's correction to the bands, 3 runs: 1 to 3 s each on 4 vCPUs (AMD EPYC), summing to 6 s.", "HSE06+SOC single point with band energies, 4 runs (30 atoms, 12 k-points, light settings): from 94 s (bands at 6 k-points) to 2.2 min (bands at 9 k-points) on 32 vCPUs (AMD EPYC), summing to 7.7 min.", "BoltzTraP2, band interpolation and Boltzmann transport (30 atoms, 19 bands, 183 irreducible k-points): 8 s on 4 vCPUs (AMD EPYC).", "BoltzTraP2, band interpolation and search for valleys (30 atoms, 19 bands, 183 irreducible k-points): 4 s on 4 vCPUs (AMD EPYC).", "Together these used 5.5 vCPU-hours."]}}